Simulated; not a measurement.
{"formula": "NaCrSnS4", "space_group": "Pm", "property": "electric field gradients and quadrupole couplings", "method": {"name": "r²SCAN", "program": "dft", "known_error": "In our tests on 74 crystals, none a known magnet or with a U, 83 quadrupole couplings lay typically 10% from the measured ones, but small ones can be far off, and in four salts with nearly degenerate d orbitals Fe's Mössbauer splittings were mostly 1.6 to 3 times too large."}, "notes": ["The gradients are for atoms at rest. Vzz is the tensor's principal value of largest size. A coupling is the size of eQVzz/h, for the isotope's tabulated quadrupole moment Q (Stone, IAEA, INDC(NDS)-0833, 2021). A site's number counts its element's sites in the structure's order.", "Spin–orbit coupling is left out, which can move the gradients at and beside Sn. In our tests it moved some heavy elements' by next to nothing, and Bi's in Bi₂Se₃ by over half.", "The gradients are those of the magnetic state, whose order, uneven filling of the orbitals or slight distortion can give a site a gradient or an asymmetry that the structure's symmetry forbids. Where it makes a site's atoms differ, the largest is given. An NQR line leaves out the hyperfine field of that order, which would split it.", "The remaining notes are on the crystal's structure and ground state.", "r²SCAN can choose the wrong magnetic order, or give one to a crystal that really has none."], "caution": "Some of these results are doubtful; see the notes after them.", "values": {"sites": {"Na": {"Vzz_1e21_V_per_m2": -0.54, "asymmetry": 0.42, "Vzz_axis": "at 44° to its shortest bond (to S)", "isotope": "23Na", "quadrupole_coupling_size_MHz": 1.35, "highest_NQR_line_MHz": 0.693}, "Cr": {"Vzz_1e21_V_per_m2": -0.79, "asymmetry": 0.71, "isotope": "53Cr", "quadrupole_coupling_size_MHz": 2.87, "highest_NQR_line_MHz": 1.55}, "Sn": {"Vzz_1e21_V_per_m2": 0.93, "asymmetry": 0.22}, "S1": {"Vzz_1e21_V_per_m2": -4.6, "asymmetry": 0.4, "isotope": "33S", "quadrupole_coupling_size_MHz": 7.73, "highest_NQR_line_MHz": 3.97}, "S2": {"Vzz_1e21_V_per_m2": -4.87, "asymmetry": 0.47, "isotope": "33S", "quadrupole_coupling_size_MHz": 8.18, "highest_NQR_line_MHz": 4.24}, "S3": {"Vzz_1e21_V_per_m2": 3.76, "asymmetry": 0.83, "isotope": "33S", "quadrupole_coupling_size_MHz": 6.31, "highest_NQR_line_MHz": 3.5}, "S4": {"Vzz_1e21_V_per_m2": 4.4, "asymmetry": 0.85, "isotope": "33S", "quadrupole_coupling_size_MHz": 7.39, "highest_NQR_line_MHz": 4.11}}}, "structure": {"cell": {"a": 6.212, "b": 3.627, "c": 7.22, "beta": 107.78}, "sites": [["Na", "1a", 0, 0, 0], ["Cr", "1a", 0.1444, 0, 0.5112], ["Sn", "1b", 0.6436, 0.5, 0.4997], ["S", "1a", 0.5402, 0, 0.7077], ["S", "1a", 0.7563, 0, 0.2985], ["S", "1b", 0.0587, 0.5, 0.7053], ["S", "1b", 0.224, 0.5, 0.3127]], "relaxed_in": "r²SCAN", "starting_structure": "a calculated one, made by putting other elements into a structure from the Materials Project or the Crystallography Open Database and relaxing it with the learned potential PET-OMat"}, "ground_state": {"method": "r²SCAN", "program": "dft", "energy_above_hull_meV_per_atom": 7, "magnetic_order": "antiferromagnetic"}, "notes_on_the_results": {"notes": ["Where the asymmetry is near 1, Vzz's sign and axis say little.", "The remaining notes are on the crystal's structure and ground state.", "The crystal lies 7 meV per atom above another structure of this formula, one from our own calculations in space group P2/m.", "Without a U, the gap in r²SCAN of a compound with moments on an open d shell can be several times too narrow."]}, "run_times": {"this_property": ["r²SCAN single point with electric field gradients (14 atoms, 120 k-points, spin-polarised): 20 s on 16 vCPUs (Intel Xeon)."]}}